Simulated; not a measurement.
{"formula": "Sr2CoRuO6", "space_group": "C2/m", "property": "lattice thermal conductivity", "of": {"temperature_K": 600}, "method": {"name": "the phonons' Boltzmann equation with three-phonon, four-phonon and isotope scattering but none by spins, and wave-like tunnelling between branches, on forces from r²SCAN+U", "program": "The DFT code, phono3py 4.13 and FourPhonon 1.3, with our own scripts for the force constants", "known_error": "In our test of r²SCAN near 300 K on 7 crystals with such strongly damped phonons, it was typically a factor of 1.4 from the measured value, and mostly too low. None of those was a metal or a magnet, or held hydrogen."}, "notes": ["The crystal is taken as perfectly ordered, and any mixing of its elements on one kind of site, as in a solid solution, would usually lower the conductivity, and greatly if their masses differ widely.", "The conductivity is a mean over directions, for the perfect lattice as it is at 0 K, whether or not that survives to this temperature.", "The force constants were fitted to the forces in 70 randomly displaced supercells, with Born charges found by perturbation theory with PBEsol+U, on the crystal as relaxed in that, with a U of 3.32 eV on Co and 3.5 eV on Ru.", "The forces are those of the antiferromagnetic state that was calculated, at 0 K. Heat that the spins carry is left out, and so is their scattering of phonons. That scattering would lower the lattice's part, above all where the spins are disordered. In our test at 300 K, MnF₂, MnO and MnTe, and NiO and Fe₂O₃ with a U, came out at 0.7 to 1.4 times their measured conductivities, but Cr₂O₃ at 3.4 times.", "The strongest bonds set the cubic forces' share, which says little of a loosely held atom.", "The carriers' medians are weighted by the heat that each mode carries, and that of the free path needn't be the product of the other two. These medians follow whichever modes still carry the heat, so more scattering can raise them.", "Branches are counted from the lowest at each wavevector.", "The phonons' mesh has 882 wavevectors, and a listed mode's share of the heat is that of all its equivalent wavevectors together. The modes nearest Γ also stand for the longer waves that the mesh misses, so their shares, and those of the lowest frequencies, depend on the mesh. The four-phonon rates are sampled at random, so the lifetime and share of a mode that is scattered mostly that way can be far off.", "Tunnelling between branches is in the conductivity, and is left out of the shares of the heat and of the medians.", "An element's sites are numbered in the order in which the structure lists them.", "The heat capacity and the diffusivity too are the vibrations' alone.", "Wavevectors q are in the reciprocal axes of the conventional cell.", "The remaining notes are on the crystal's structure and ground state.", "r²SCAN+U can choose the wrong magnetic order, or give one to a crystal that really has none.", "With a U, an order of the d orbitals can distort a crystal far more than it really does."], "caution": "Some of these results are doubtful; see the notes after them.", "values": {"conductivity_W_per_m_K": 2.4, "conductivity_by_axis_W_per_m_K": {"a": 2.0, "b": 2.4, "c": 2.4}, "principal_conductivities_W_per_m_K": [2.0, 2.4, 2.7], "isotopically_pure_conductivity_W_per_m_K": 2.4, "conductivity_in_100_nm_grains_W_per_m_K": 2.2, "conductivity_by_axis_within_one_100_nm_grain_W_per_m_K": {"a": 1.9, "b": 2.1, "c": 2.3}, "frequency_below_which_heat_is_carried_in_100_nm_grains_cm-1": {"50%": 107, "90%": 318}, "percent_of_heat_by_the_lowest_three_branches_in_100_nm_grains": 49, "lattice_thermal_diffusivity_mm2_per_s": 0.73, "isochoric_heat_capacity_MJ_per_m3_K": 3.26, "heat_carriers": {"median_free_path_nm": 2.5, "median_speed_km_per_s": 2.9, "median_lifetime_ps": 1.3, "percent_of_heat_capacity_that_carries_half_the_heat": 2.7}, "frequency_below_which_heat_is_carried_cm-1": {"50%": 91, "90%": 304}, "percent_of_heat_by_frequency_cm-1": {"0 to 50": 19, "50 to 100": 34, "100 to 150": 8, "150 to 200": 17, "200 to 250": 7, "250 to 300": 4, "300 to 350": 3, "350 to 400": 2, "over 400": 4}, "percent_of_heat_by_branch": {"1": 15, "2": 23, "3": 16, "4": 2, "5": 2, "6": 1, "7 to 30": 41}, "modes_that_carry_the_most_heat": [{"branch": 3, "at": "q = (5/63, 0, −1/9)", "equivalent_wavevectors": 2, "frequency_cm-1": 53, "speed_km_per_s": 7.1, "lifetime_ps": 6.1, "percent_of_heat": 2.6}, {"branch": 2, "at": "q = (0, 1/7, 0)", "equivalent_wavevectors": 2, "frequency_cm-1": 22, "speed_km_per_s": 3.7, "lifetime_ps": 28, "percent_of_heat": 2.5}, {"branch": 3, "at": "q = (0, 1/7, 0)", "equivalent_wavevectors": 2, "frequency_cm-1": 38, "speed_km_per_s": 6.2, "lifetime_ps": 9.5, "percent_of_heat": 2.4}, {"branch": 3, "at": "q = (1/7, 0, 0)", "equivalent_wavevectors": 2, "frequency_cm-1": 58, "speed_km_per_s": 6.6, "lifetime_ps": 5.3, "percent_of_heat": 2.3}, {"branch": 3, "at": "q = (2/9, 0, −1/9)", "equivalent_wavevectors": 2, "frequency_cm-1": 60, "speed_km_per_s": 6.2, "lifetime_ps": 4.8, "percent_of_heat": 1.7}, {"branch": 2, "at": "q = (5/63, 1/7, −1/9)", "equivalent_wavevectors": 4, "frequency_cm-1": 38, "speed_km_per_s": 3.8, "lifetime_ps": 8.0, "percent_of_heat": 1.6}, {"branch": 3, "at": "q = (1/7, 1/7, 0)", "equivalent_wavevectors": 4, "frequency_cm-1": 67, "speed_km_per_s": 5.9, "lifetime_ps": 2.5, "percent_of_heat": 1.3}, {"branch": 2, "at": "q = (5/63, 0, −1/9)", "equivalent_wavevectors": 2, "frequency_cm-1": 30, "speed_km_per_s": 4.0, "lifetime_ps": 9.8, "percent_of_heat": 1.3}], "heat_capacity_weighted_anharmonic_linewidth_percent_of_frequency": 6.3, "cubic_forces_at_classical_thermal_displacements_percent_of_harmonic": 23, "four_phonon_percent_of_heat_carrying_phonons_scattering": 20, "tunnelling_percent_of_conductivity": 27}, "structure": {"cell": {"a": 7.903, "b": 8.01, "c": 5.456, "beta": 136.12}, "sites": [["Sr", "4h", 0, 0.2493, 0.5], ["Co", "2a", 0, 0, 0], ["Ru", "2b", 0, 0.5, 0], ["O", "4g", 0, 0.2575, 0], ["O", "4i", 0.2135, 0, 0.4904], ["O", "4i", 0.2884, 0, 0.0636]], "relaxed_in": "r²SCAN+U (U = 2.3 eV on Co)", "starting_structure": "a calculated one from the Alexandria database"}, "ground_state": {"method": "r²SCAN+U", "program": "dft", "energy_above_hull_meV_per_atom": 0, "magnetic_order": "antiferromagnetic", "kind_of_order_is_decided_in_this_method": false}, "notes_on_the_results": {"notes": ["Those differ slightly, which adds to the error of any difference between the runs, and can by itself fail a check.", "The direction of the lowest principal value lies 6° from a.", "The conductivity would be 21% higher without four-phonon scattering, and 1% lower in the relaxation-time approximation.", "Our own correction for the longest sound waves, which phono3py's mesh samples poorly, gives 8% of the conductivity.", "The grains' walls are taken to scatter every phonon. The conductivity in grains includes 0.65 W/(m K) of tunnelling, which was calculated again with the walls' scattering added to the modes' widths. The values by axis within one grain include tunnelling.", "Tunnelling isn't calculated again for the mean values without four-phonon scattering and with one isotope of each element, but is held at 0.65 W/(m K).", "By the fitted force constants, the lowest optical mode at Γ is 72 cm⁻¹, with 97% of its kinetic energy on O (51% on O1 and 41% on O2); and the lowest mode of the waves that double the cell, at q = (0, 0, 1/2), is 66 cm⁻¹, with 60% of its kinetic energy on O (31% on O3 and 29% on O1) and 40% on Sr. A mode can be low because its atoms are heavy, so these shares needn't show which atom is held most loosely. But a separate calculation by frozen waves gave 55 cm⁻¹ for the lowest optical mode at Γ. So at least one of the two calculations is off there, and the conductivity may be too.", "At 600 K its phonons are strongly damped. Heat then also shifts their frequencies, which is left out, and can change the value by a third or more.", "A separate calculation of its harmonic spectrum, by frozen waves, found no imaginary mode at its own wavevectors.", "The remaining notes are on the crystal's structure and ground state.", "Against the structure on which the magnetic orders were first compared, the lowest one's relaxation strains the crystal by up to 3.3% and shifts atoms by up to 0.18 Å.", "The crystal has moments on Ru, which has no U, and in our tests on such compounds the gap in r²SCAN+U was typically a third of HSE06's.", "The ground state leaves out spin–orbit coupling, which is strong on Ru, and can change or remove the moments, and with them the order and any gap."]}, "run_times": {"this_property": ["Drawing of randomly displaced supercells: 2 s on 4 vCPUs (AMD EPYC).", "r²SCAN+U single point, 73 runs (spin-polarised): from 28 s (60 atoms, 2×2×2 k-mesh) to 2.9 min (100 atoms, 18 k-points) on 16 vCPUs, summing to 84 min.", "r²SCAN+U single point (100 atoms, 6 k-points, spin-polarised): 11 min on 16 vCPUs (AMD EPYC).", "PBEsol+U single point, 4 runs (20 atoms, spin-polarised): from 13 s (24 k-points, light settings) to 23 s (36 k-points) on 4 vCPUs (AMD EPYC), summing to 66 s.", "PBEsol+U single point (20 atoms, 192 k-points, spin-polarised): 22 s on 16 vCPUs (AMD EPYC).", "PBEsol+U search for the lowest filling of the orbitals, 2 runs (20 atoms, 12 k-points, spin-polarised, light settings): 8 to 30 s each on 4 vCPUs (AMD EPYC).", "PBEsol+U relaxation, 2 runs (20 atoms, spin-polarised): 19 s (168 k-points, 2 steps) and 33 s (72 k-points, 7 steps) on 16 vCPUs (AMD EPYC).", "PBEsol+U single point with band energies, 3 runs (20 atoms, 168 k-points, spin-polarised): from 21 s (bands at 30 k-points) to 31 s (bands at 276 k-points) on 16 vCPUs (AMD EPYC), summing to 80 s.", "PBEsol+U DFPT permittivity and Born charges with their ground state (20 atoms, 168 k-points, further k-points of its own for the field's response, spin-polarised): 3.3 min on 16 vCPUs (AMD EPYC).", "phono3py and FourPhonon, phonon Boltzmann transport with three-phonon scattering and randomly sampled four-phonon processes, after a fit of force constants to given forces (10 atoms, 882 three-phonon q-points): 5.0 min on 16 vCPUs (AMD EPYC).", "Together these used 28 vCPU-hours."]}}